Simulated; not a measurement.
{"formula": "Hg3S2F2", "space_group": "I2_13", "property": "Seebeck coefficient against doping and temperature", "of": {"carriers": "holes"}, "method": {"name": "Boltzmann equation at a constant relaxation time, on HSE06's bands with spin–orbit coupling, as our own script fitted them to its levels and r²SCAN's", "program": "The DFT code and BoltzTraP2 26.3.1", "known_error": "In our only tests with gaps over 1 eV in r²SCAN, on three oxides and TiCoSb, whose gaps reach 2.2 eV, it fell short of all 14 measured coefficients, typically by a third."}, "notes": ["BoltzTraP2 interpolated the bands from 80 k-points that symmetry leaves distinct, and misses further points near the edges by about 2 meV.", "Each mass is that of one parabolic band with as many holes and the same conductivity or Seebeck coefficient.", "While one sign of carrier conducts, the coefficient depends on how the relaxation time changes with energy, and not on its length. The second set of values has scattering in proportion to the density of states, which in doped crystals missed measurements by more, nearly always falling short, and sometimes had the wrong sign.", "Doping only moves the Fermi level in the static crystal's bands, which is crude at 10²¹ per cm³. Phonon drag and polarons are left out, and whether the crystal can be so doped or so heated isn't calculated.", "The remaining notes are on the crystal's structure and ground state.", "The gap in r²SCAN is typically 20 to 30% too narrow, by our tests."], "caution": "Some of these results are doubtful; see the notes after them.", "structure": {"cell": {"a": 8.183}, "sites": [["Hg", "12b", 0.3278, 0, 0.25], ["S", "8a", 0.2887, 0.2887, 0.2887], ["F", "8a", 0.033, 0.033, 0.033]], "relaxed_in": "r²SCAN", "starting_structure": "a measured one from the Crystallography Open Database"}, "values": {"net_doping_per_cm3": [1e+18, 1e+19, 1e+20, 1e+21], "seebeck_coefficient_microvolt_per_K": {"300 K": [750, 551, 353, 152], "600 K": [798, 599, 401, 201], "900 K": [836, 638, 440, 242]}, "seebeck_coefficient_with_scattering_by_density_of_states_microvolt_per_K": {"300 K": [726, 527, 329, 136], "600 K": [784, 586, 387, 189], "900 K": [825, 627, 429, 231]}, "conductivity_over_relaxation_time_1e18_per_ohm_m_s": {"300 K": [0.0076, 0.076, 0.75, 6.7], "600 K": [0.0046, 0.046, 0.45, 4.1], "900 K": [0.0032, 0.032, 0.32, 3.0]}, "fermi_level_below_the_valence_band_top_eV": {"300 K": [-0.18, -0.12, -0.06, 0.01], "600 K": [-0.4, -0.28, -0.16, -0.04], "900 K": [-0.65, -0.47, -0.29, -0.1]}, "conductivity_mass_in_electron_masses": {"300 K": [3.7, 3.7, 3.8, 4.2], "600 K": [6.1, 6.2, 6.2, 6.8], "900 K": [8.8, 8.8, 8.8, 9.5]}, "seebeck_mass_in_electron_masses": {"300 K": [7.3, 7.3, 7.2, 6.2], "600 K": [5.3, 5.3, 5.2, 4.9], "900 K": [4.7, 4.7, 4.7, 4.6]}, "highest_power_factor_over_relaxation_time_1e10_W_per_m_K2_s": {"300 K": 16, "600 K": 17, "900 K": 17}, "doping_at_that_power_factor_per_cm3": {"300 K": 6e+20, "600 K": 1e+21, "900 K": 1e+21}, "seebeck_coefficient_at_that_power_factor_microvolt_per_K": {"300 K": 193, "600 K": 201, "900 K": 242}, "gap_of_these_bands_eV": 3.24}, "ground_state": {"method": "r²SCAN", "program": "dft", "energy_above_hull_meV_per_atom": 0, "magnetic_order": "none"}, "notes_on_the_results": {"notes": ["The bands are r²SCAN's, corrected by a fit to HSE06's own levels at 46 k-points. Near the edges the fit misses a point that is left out of it by about 14 meV, on average.", "The bands have a gap of 3.24 eV, against a gap of 2.40 eV in r²SCAN with spin–orbit coupling.", "Within 0.3 eV of their top, the valence bands have maxima at N (one valley, in one spin–orbit branch), at N (6 valleys, in one spin–orbit branch), at a point near k = (0.21, 0.18, 0) (one valley, in one spin–orbit branch, 0.10 eV lower), at a point near k = (0.17, 0.15, 0.15) (one valley, in one spin–orbit branch, 0.13 eV lower) and further off at other points. Here k is in the reciprocal axes of the conventional cell. Near the valence band's top the fit misses one of HSE06's own levels by 52 meV, so a valley there may be only the fit's, and the holes' masses and coefficients may be well off. Valleys with a barrier of under 15 meV between them count as one. Where the coupling parts the spins, a valley that is named for a point may lie beside it.", "The highest power factor is sought among the dopings of 10¹⁷ to 10²¹ per cm³ that give the coefficient the carriers' own sign, and leave the Fermi level within 0.5 eV of the gap. At 600 and 900 K it is still rising at one of those limits."]}, "run_times": {"this_property": ["r²SCAN+SOC single point with band energies, 3 runs (14 atoms, 32 k-points): from 16 s (bands at 11 k-points) to 87 s (bands at 87 k-points) on 16 vCPUs (Intel Xeon), summing to 2.1 min.", "r²SCAN+SOC single point with band energies (14 atoms, 32 k-points, bands at 4 k-points): 52 s on 4 vCPUs (Intel Xeon).", "Gaussian-process model of a hybrid's correction to the bands, 4 runs: 1 s each on 4 vCPUs (AMD EPYC), summing to 4 s.", "HSE06+SOC single point with band energies, 7 runs (14 atoms, 3×3×3 k-mesh, bands at 6 k-points, light settings): 60 s to 4.0 min each on 32 vCPUs, summing to 18 min.", "BoltzTraP2, band interpolation and Boltzmann transport (14 atoms, 24 bands, 80 irreducible k-points): 5 s on 4 vCPUs (AMD EPYC).", "BoltzTraP2, band interpolation and search for valleys (14 atoms, 24 bands, 80 irreducible k-points): 2 s on 4 vCPUs (AMD EPYC).", "Together these used 10 vCPU-hours."]}}